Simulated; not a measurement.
{"formula": "La4ZnGaO", "space_group": "Cmcm", "property": "orbital make-up of the electronic states", "method": {"name": "r²SCAN, with Löwdin's projections of the states", "program": "our DFT code", "known_error": "In our tests on 61 crystals, our DFT code and VASP agreed within 0.05 eV on a centre and 1 point on a share nine times in ten, but another choice of orbitals often changes a share by 10 to 60% of itself, and typically moves a centre by 0.1 eV, or by 0.3 for an early metal's d and 0.7 for a metal's p."}, "notes": ["Our DFT code projects the states on free atoms' orbitals, made orthogonal by Löwdin's method, and our own script averages over energy, so counts and shares are approximate.", "A shell's centre is the mean energy of the middle 80% of its filled states, over all its element's atoms, and its marks are the means around their 10% and 90% points. Its count includes its share of the bonds, so a formally empty shell has one too.", "What a shell has below the lowest energy that is counted, as in the 2s bands of N, O and F, is left out, so its count can be short.", "In our tests against measurement (in arXiv:1505.05245 and arXiv:2007.11150), r²SCAN put the d states of Zn and Cd 1.6 to 3.2 eV too high.", "Energies are from the Fermi level, and states are counted down to −12 eV, or −17 for Zn 3d and Ga 4s. A shell may have gaps between its marks, so its centre is a mean and needn't be a level. Weight in a distant band can pull a mark far out, and the centre too.", "Densities of states are of both spins, and are converged to about 5%, except beside narrow peaks and in dips. Those at the Fermi level are averaged over about 0.1 eV, so beside a steep edge they take in its tail.", "The rest of the states lies in shells that aren't named, such as most elements' outer s, or in no orbital, as between the atoms. Most metals' empty p shells aren't projected on, so their neighbours' counts and shares take in part of that weight.", "The d shell of La is wide enough to take in part of the neighbours' states, so its weight in the filled states and at the Fermi level can be too high.", "The f shell of La is empty in the free atom, so its count is mixed in from other states, and its weight in the filled states and at the Fermi level depends much on the projection."], "values": {"filled_shells": {"La 5d": {"electrons_per_atom": 2.1, "centre_eV": -1.86, "lower_mark_eV": -5.6, "upper_mark_eV": -0.4}, "La 4f": {"electrons_per_atom": 0.2, "centre_eV": -1.88, "lower_mark_eV": -5.5, "upper_mark_eV": -0.2}, "Zn 3d": {"electrons_per_atom": 9.9, "centre_eV": -7.44, "lower_mark_eV": -7.5, "upper_mark_eV": -7.3}, "Ga 4s": {"electrons_per_atom": 1.2, "centre_eV": -6.0, "lower_mark_eV": -6.5, "upper_mark_eV": -5.0}, "Ga 4p": {"electrons_per_atom": 2.2, "centre_eV": -1.44, "lower_mark_eV": -2.2, "upper_mark_eV": -0.6}, "O 2p": {"electrons_per_atom": 4.7, "centre_eV": -5.39, "lower_mark_eV": -6.1, "upper_mark_eV": -4.5}}, "states_at_the_fermi_level_per_eV_per_atom": 0.73, "mean_states_per_eV_per_atom_in_ranges_from_the_fermi_level": {"−1.5 to 0 eV": 0.7, "−0.3 to 0 eV": 0.41, "0 to 0.3 eV": 0.99, "0 to 1.5 eV": 1.75}, "shares_at_the_fermi_level_percent": {"La 5d": 73, "La 4f": 12, "Ga 4p": 6, "O 2p": 1, "the rest": 8}, "states_at_the_fermi_level_per_eV_per_atom_of_its_element": {"La 5d": 0.93, "La 4f": 0.16, "Zn 3d": 0.012, "Ga 4s": 0.015, "Ga 4p": 0.29, "O 2p": 0.028}}, "structure": {"cell": {"a": 7.142, "b": 14.93, "c": 7.141}, "sites": [["La", "4c", 0, 0.0704, 0.25], ["La", "4c", 0, 0.4275, 0.25], ["La", "8d", 0.25, 0.25, 0], ["Zn", "4c", 0, 0.8732, 0.25], ["Ga", "4c", 0, 0.6281, 0.25], ["O", "4c", 0, 0.248, 0.25]], "relaxed_in": "r²SCAN", "starting_structure": "a calculated one from the Alexandria database"}, "ground_state": {"method": "r²SCAN", "program": "our DFT code", "energy_above_hull_meV_per_atom": 73, "magnetic_order": "none"}, "notes_on_the_results": {"notes": ["Within 1.5 eV of the Fermi level the density of states, per eV and atom and averaged over about 0.1 eV, is highest (6.18) at the upper end of that range. Within 1.5 eV of the Fermi level it is lowest (0.26) at −0.30 eV."]}, "run_times": {"this_property": ["Our DFT code, r²SCAN single point with density of states (14 atoms, 180 k-points, 900-point k-mesh for the density of states): 89 s on 16 vCPUs (Intel Xeon)."]}}